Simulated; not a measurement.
{"formula": "Mg3In2Se6", "space_group": "R3", "property": "surface energy and band edges", "of": {"face": "(1 0 -1 1)", "terminations": ["Se, with Mg at 0.66 Å and Se at 0.98 Å beneath it as cut", "Se, with Mg at 0.30 Å and Se at 0.92 Å beneath it as cut"]}, "method": {"name": "r²SCAN+rVV10 on a slab", "program": "dft"}, "notes": ["The cut breaks 3.9 Mg–Se (2.48 to 2.60 Å) and 2.0 In–Se (2.60 Å) bonds per nm², for the two new faces together.", "The slab's two sides differ, so its energy and stress are their means, and any pair of numbers is in the order of the terminations.", "The slab is bare and stoichiometric. A learned potential (PET-OMat) chose its cut.", "The remaining notes are on the crystal's structure and ground state.", "The gap in r²SCAN+rVV10 is typically 20 to 30% too narrow, by our tests."], "caution": "Some of these results are doubtful; see the notes after them.", "values": {"mean_surface_energy_J_per_m2": null, "ionisation_energy_eV": null, "electron_affinity_eV": null}, "structure": {"cell": {"a": 7.226, "c": 20.198}, "sites": [["Mg", "9b", 0.0021, 0.3171, 0], ["In", "3a", 0, 0, 0.1636], ["In", "3a", 0, 0, 0.4993], ["Se", "3a", 0, 0, 0.2941], ["Se", "3a", 0, 0, 0.6287], ["Se", "3a", 0, 0, 0.9525], ["Se", "9b", 0.0223, 0.3542, 0.4614]], "relaxed_in": "r²SCAN+rVV10", "starting_structure": "a calculated one, made by putting other elements into a structure from the Materials Project or the Crystallography Open Database and relaxing it with the learned potential PET-OMat", "slab": {"atoms": 33, "thickness_A": 17.9, "surface_cell": {"a": 7.23, "b": 7.92, "gamma": 117.1}}}, "ground_state": {"method": "r²SCAN+rVV10", "program": "dft", "energy_above_hull_meV_per_atom": 39, "magnetic_order": "none"}, "notes_on_the_results": {"notes": ["As cut, the slab has an electric field inside, from a polar cut or from charge that passes between its sides, and it wasn't relaxed. Another termination of this face needn't have one. Such a field tilts a slab's levels, and makes its energy depend on its thickness. So its figures are unreliable, and none is given as a value."], "on_the_method": {"known_error": "None applies, since it gives no value."}}, "run_times": {"this_property": ["The learned potential PET-OMat, first guess at the structure, which DFT may not use (11 atoms): 13 s on 4 vCPUs (Intel Xeon).", "The learned potential PET-OMat, screening and relaxations of candidate slabs, 4 runs (at most 128 atoms): from 67 s (1 face) to 4.5 min (13 faces) on 16 vCPUs, summing to 8.0 min.", "r²SCAN+rVV10 single point, 32 runs: from 14 s (22 atoms, 24 k-points) to 11 min (110 atoms, 24 k-points, cell with vacuum) on 16 vCPUs (Intel Xeon), summing to 65 min.", "r²SCAN+rVV10 single point, 2 runs (11 atoms): 19 s (42 k-points) and 24 s (45 k-points) on 4 vCPUs (Intel Xeon).", "r²SCAN+rVV10 single point, 3 runs: from 36 s to 61 s (both of those: 33 atoms, 6 k-points, cell with vacuum) on 4 vCPUs, summing to 2.4 min.", "r²SCAN+rVV10 relaxation in a fixed cell (33 atoms, 6 k-points, cell with vacuum, 5 steps): 37 s on 16 vCPUs (AMD EPYC).", "r²SCAN+rVV10 relaxation in a fixed cell (33 atoms, 6 k-points, cell with vacuum, 7 steps): 5 s on one H100 GPU.", "r²SCAN+rVV10 relaxation in a fixed cell, 7 runs (cell with vacuum): from 73 s (55 atoms, 6 k-points, 6 steps) to 12 min (110 atoms, 6 k-points, 14 steps) on 16 vCPUs (Intel Xeon), summing to 28 min.", "r²SCAN+rVV10 single point with band energies, 3 runs (6 k-points, cell with vacuum): from 2.2 min (55 atoms, bands at 17 k-points) to 6.2 min (110 atoms, bands at 14 k-points) on 16 vCPUs (Intel Xeon), summing to 11 min.", "r²SCAN+rVV10 single point with band energies, 2 runs (11 atoms, bands at 1 k-point): 8 s (25 k-points) and 11 s (50 k-points) on 4 vCPUs (Intel Xeon).", "HSE06 single point, 5 runs: from 52 s (11 atoms, 50 k-points) to 14 min (66 atoms, 4 k-points, cell with vacuum) on 16 vCPUs (Intel Xeon), summing to 24 min.", "Together these used 37 vCPU-hours and 5 s of an H100.", "These runs were for 7 cuts of its faces together."]}}